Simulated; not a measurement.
{"material": "amorphous Ga₀.₇Al₀.₃O₁.₅ on Si", "family": "amorphous insulators on silicon, germanium and other cubic channels", "design": {"channel": "Si", "host": "Ga", "guest": "Al", "share": 0.3, "nitrogen": 0}, "what": "one periodic stack of amorphous Ga₀.₇Al₀.₃O₁.₅ and Si(001), with two interfaces", "formula": "Al16Ga38O97Si88", "method": "A stack is periodic, with two abrupt interfaces on Si(001), and has no native oxide, interlayer, hydrogen or fixed charge. The insulator has just enough extra anions to take the electrons of the faces' cut bonds. The insulator was melted and quenched between the faces by the learned potential PET-MAD, with every mass set to 25 u, under restraints that keep the channel whole, its back bonds free of anions, the anions apart and the film unpolarised. Then r²SCAN relaxed it for up to about eight steps at one k-point, with the channel's inner planes held, and lined up the two sides by the potentials at their atoms. The insulator's edges are medians over 6 cells of the glass alone, which PET-MAD quenched and r²SCAN relaxed. They are from PBE0 with 1/ε∞ of exact exchange, in one snapshot of PET-MAD's zero-point and 300 K vibrations. The channel's edges are HSE06's at r²SCAN's lattice, with the valence edge raised as spin–orbit coupling raises r²SCAN's. The code is our DFT code, but for the channel's lattice and spin–orbit shift and the glass's ε∞, which are VASP's.", "check_against_measurements": {"summary": "This method failed its check, against internal photoemission from one group on 12 channels and photoemission from seven groups on silicon. Between channels, a change in the insulator's conduction edge over the channel's valence edge was 0.68 eV off (root mean square), where 0.5 was allowed and predicting no change gives 0.70. A change of insulator was 0.69 eV off for electrons, against 0.64, and 0.87 for holes, against 0.92. Without silica, both were about twice as far off as predicting no change. Against internal photoemission, the conduction edges of insulators other than silica lay 0.5 eV too low on silicon, on average, and 0.5 eV too high on germanium. Barriers for holes were 0.7 eV too high on average, and Al₂O₃'s and HfO₂'s on silicon 0.9 to 2.3 eV too high. Nine of the alloy channels weren't compared, SiGe among them. The channel's gap, which the barrier for electrons subtracts, is unchecked, as are the density, the permittivity and the bonds.", "properties": {}}, "caveats": ["The potential feels no long-range field, and it sets where the ions near the interface end up, and so the interface's dipole. Melting eight pairs again in r²SCAN moved their mean barriers by up to 0.7 eV, and the standard errors leave that out.", "A stack has a gap if r²SCAN gives it over 0.3 eV at its one k-point. The others are averaged in, and the mean is unsound if they are the majority.", "By our own rule, a cell is partly crystallised if its cations' strongest Bragg peak is over half a perfect crystal's. Glassy ones have 0.15 to 0.4 of it, and some lie between.", "The hybrid's gaps of these glasses can miss those of real films by about 2 eV either way. Silica's is 9.9 eV against a measured 8.9 (Afanas'ev and Stesmans, 2000)."], "this_stack": {"electron_barrier_ev": null, "hole_barrier_ev": null, "r2scan_gap_at_one_k_point_ev": 0.078}, "mean_of_all_stacks": {"electron_barrier_ev": null, "hole_barrier_ev": null, "percent_with_a_gap": 10.0}, "partly_crystallised": false, "strongest_bragg_peak_of_the_cations": 0.242, "mean_atom_of_the_channel_faces": {"bonds_to_insulator_anions": 2.0, "bonds_to_insulator_cations": 0.0, "bonds_along_the_face": 0.0, "share_with_under_four_bonds": 0.0}, "largest_force_left_ev_angstrom": 0.115, "quench_ps": 13.8, "structure_from_learned_potential": {"lattice_angstrom": [[10.88, 0.0, 0.0], [0.0, 10.88, 0.0], [0.0, 0.0, 31.564]], "sites_fractional": [["Si", 0.9672, 0.9778, 0.4355], ["Si", 0.2642, 0.2748, 0.4262], ["Si", 0.9828, 0.4775, 0.4302], ["Si", 0.291, 0.7705, 0.4341], ["Si", 0.491, 0.9844, 0.4273], ["Si", 0.7804, 0.2644, 0.4302], ["Si", 0.4696, 0.4836, 0.4304], ["Si", 0.757, 0.7701, 0.4309], ["Si", 0.123, 0.3791, 0.3845], ["Si", 0.375, 0.1263, 0.3876], ["Si", 0.1265, 0.8729, 0.3957], ["Si", 0.3773, 0.629, 0.386], ["Si", 0.6249, 0.3736, 0.3921], ["Si", 0.8795, 0.1212, 0.3868], ["Si", 0.6261, 0.8748, 0.3842], ["Si", 0.872, 0.6255, 0.3906], ["Si", 0.0012, 0.2483, 0.3437], ["Si", 0.2453, 0.9983, 0.3471], ["Si", 0.0025, 0.7501, 0.3479], ["Si", 0.2502, 0.5042, 0.3437], ["Si", 0.5027, 0.2508, 0.3457], ["Si", 0.7509, 0.0021, 0.3436], ["Si", 0.5024, 0.7494, 0.3429], ["Si", 0.7477, 0.4999, 0.3467], ["Si", 0.125, 0.125, 0.3016], ["Si", 0.375, 0.375, 0.3016], ["Si", 0.125, 0.625, 0.3016], ["Si", 0.375, 0.875, 0.3016], ["Si", 0.625, 0.125, 0.3016], ["Si", 0.875, 0.375, 0.3016], ["Si", 0.625, 0.625, 0.3016], ["Si", 0.875, 0.875, 0.3016], ["Si", 0.0, 0.0, 0.2585], ["Si", 0.25, 0.25, 0.2585], ["Si", 0.0, 0.5, 0.2585], ["Si", 0.25, 0.75, 0.2585], ["Si", 0.5, 0.0, 0.2585], ["Si", 0.75, 0.25, 0.2585], ["Si", 0.5, 0.5, 0.2585], ["Si", 0.75, 0.75, 0.2585], ["Si", 0.125, 0.375, 0.2154], ["Si", 0.375, 0.125, 0.2154], ["Si", 0.125, 0.875, 0.2154], ["Si", 0.375, 0.625, 0.2154], ["Si", 0.625, 0.375, 0.2154], ["Si", 0.875, 0.125, 0.2154], ["Si", 0.625, 0.875, 0.2154], ["Si", 0.875, 0.625, 0.2154], ["Si", 0.0, 0.25, 0.1723], ["Si", 0.25, 0.0, 0.1723], ["Si", 0.0, 0.75, 0.1723], ["Si", 0.25, 0.5, 0.1723], ["Si", 0.5, 0.25, 0.1723], ["Si", 0.75, 0.0, 0.1723], ["Si", 0.5, 0.75, 0.1723], ["Si", 0.75, 0.5, 0.1723], ["Si", 0.125, 0.125, 0.1293], ["Si", 0.375, 0.375, 0.1293], ["Si", 0.125, 0.625, 0.1293], ["Si", 0.375, 0.875, 0.1293], ["Si", 0.625, 0.125, 0.1293], ["Si", 0.875, 0.375, 0.1293], ["Si", 0.625, 0.625, 0.1293], ["Si", 0.875, 0.875, 0.1293], ["Si", 0.9992, 0.9982, 0.085], ["Si", 0.2526, 0.2497, 0.086], ["Si", 0.9985, 0.4978, 0.0846], ["Si", 0.2502, 0.7533, 0.0854], ["Si", 0.5029, 0.9933, 0.0849], ["Si", 0.7501, 0.2531, 0.0853], ["Si", 0.5006, 0.4974, 0.0858], ["Si", 0.754, 0.7469, 0.0832], ["Si", 0.1292, 0.3746, 0.0423], ["Si", 0.3732, 0.1183, 0.0436], ["Si", 0.1211, 0.8709, 0.0402], ["Si", 0.3807, 0.629, 0.0441], ["Si", 0.6208, 0.3717, 0.0406], ["Si", 0.8784, 0.1307, 0.0426], ["Si", 0.6294, 0.8714, 0.0387], ["Si", 0.8742, 0.6158, 0.0377], ["Si", 0.0224, 0.2349, 0.9978], ["Si", 0.2242, 0.0226, 0.9995], ["Si", 0.0283, 0.7148, 0.9957], ["Si", 0.2438, 0.5178, 0.002], ["Si", 0.52, 0.2143, 0.9999], ["Si", 0.7403, 0.0227, 0.9992], ["Si", 0.5175, 0.7266, 0.9955], ["Si", 0.7207, 0.5122, 0.9938], ["Ga", 0.5738, 0.0181, 0.8551], ["O", 0.7693, 0.5572, 0.8664], ["O", 0.9773, 0.0929, 0.6997], ["Ga", 0.4944, 0.8007, 0.8149], ["Ga", 0.296, 0.4347, 0.5805], ["O", 0.7863, 0.5949, 0.6283], ["Al", 0.0556, 0.6937, 0.6932], ["Al", 0.7614, 0.5954, 0.6848], ["O", 0.5176, 0.4465, 0.822], ["Al", 0.7393, 0.4919, 0.5869], ["O", 0.1911, 0.3524, 0.7999], ["Ga", 0.516, 0.2994, 0.628], ["O", 0.2907, 0.4903, 0.6369], ["O", 0.4023, 0.2189, 0.7741], ["Al", 0.7199, 0.7377, 0.7581], ["Ga", 0.5658, 0.5215, 0.7709], ["O", 0.8645, 0.8701, 0.4431], ["O", 0.7286, 0.5703, 0.7477], ["Ga", 0.4462, 0.8735, 0.5842], ["O", 0.2255, 0.9975, 0.7487], ["O", 0.1952, 0.2235, 0.4676], ["O", 0.7502, 0.033, 0.8628], ["O", 0.4302, 0.5015, 0.5549], ["Al", 0.7012, 0.4457, 0.8968], ["O", 0.9117, 0.2089, 0.7942], ["Ga", 0.6635, 0.0445, 0.7509], ["O", 0.3753, 0.2787, 0.5966], ["O", 0.3027, 0.296, 0.8928], ["Ga", 0.7405, 0.1991, 0.5977], ["Ga", 0.5437, 0.2721, 0.8063], ["Ga", 0.3066, 0.3502, 0.7552], ["O", 0.6288, 0.1177, 0.9877], ["O", 0.8819, 0.3711, 0.4417], ["O", 0.8794, 0.8315, 0.8773], ["Al", 0.4052, 0.3767, 0.9303], ["Ga", 0.0163, 0.3504, 0.7982], ["O", 0.732, 0.9039, 0.771], ["O", 0.1428, 0.3783, 0.5561], ["Ga", 0.0463, 0.7868, 0.8974], ["O", 0.9676, 0.0143, 0.5808], ["O", 0.6559, 0.3558, 0.5961], ["O", 0.4351, 0.9852, 0.8914], ["Ga", 0.9373, 0.2916, 0.8991], ["Ga", 0.6442, 0.9983, 0.6518], ["Ga", 0.0861, 0.0367, 0.8546], ["Al", 0.3089, 0.6411, 0.743], ["O", 0.7766, 0.3031, 0.874], ["O", 0.688, 0.7389, 0.6986], ["O", 0.5277, 0.2749, 0.5164], ["O", 0.5463, 0.8632, 0.6329], ["O", 0.322, 0.9825, 0.6023], ["O", 0.7843, 0.8007, 0.5504], ["O", 0.4565, 0.963, 0.8001], ["Ga", 0.9304, 0.8598, 0.5613], ["O", 0.241, 0.0996, 0.8411], ["O", 0.6861, 0.7238, 0.4722], ["O", 0.1398, 0.6165, 0.9866], ["O", 0.0611, 0.6636, 0.8536], ["Ga", 0.3495, 0.8632, 0.9222], ["Ga", 0.363, 0.1377, 0.8849], ["O", 0.752, 0.4467, 0.9492], ["Al", 0.1545, 0.712, 0.5853], ["Ga", 0.1182, 0.0007, 0.7021], ["Al", 0.8039, 0.1714, 0.8371], ["O", 0.0445, 0.4207, 0.6347], ["O", 0.2305, 0.3086, 0.7067], ["O", 0.2292, 0.785, 0.8896], ["Ga", 0.8806, 0.9817, 0.9061], ["O", 0.0489, 0.5185, 0.4739], ["Al", 0.9875, 0.3223, 0.5891], ["O", 0.5182, 0.3597, 0.6796], ["O", 0.8325, 0.7267, 0.7998], ["O", 0.3933, 0.7199, 0.7001], ["O", 0.979, 0.3535, 0.7345], ["Ga", 0.1331, 0.2303, 0.5188], ["Ga", 0.5985, 0.1243, 0.5126], ["Ga", 0.3107, 0.6505, 0.6538], ["O", 0.9373, 0.4995, 0.7926], ["O", 0.4959, 0.0303, 0.5508], ["O", 0.453, 0.7666, 0.9516], ["O", 0.974, 0.2923, 0.9537], ["O", 0.922, 0.612, 0.7041], ["O", 0.9838, 0.0374, 0.4831], ["Ga", 0.3716, 0.1228, 0.5721], ["O", 0.8077, 0.9855, 0.9561], ["Ga", 0.6582, 0.3207, 0.7071], ["Al", 0.2327, 0.673, 0.8482], ["O", 0.5715, 0.0359, 0.4652], ["O", 0.305, 0.7476, 0.6083], ["Ga", 0.8723, 0.1296, 0.5128], ["O", 0.6181, 0.8499, 0.8493], ["Al", 0.6651, 0.7181, 0.5267], ["O", 0.2792, 0.7008, 0.479], ["O", 0.7555, 0.1985, 0.4758], ["O", 0.0407, 0.9348, 0.8114], ["Ga", 0.1372, 0.859, 0.775], ["Ga", 0.5544, 0.4344, 0.5224], ["Al", 0.4455, 0.5355, 0.8605], ["O", 0.5025, 0.7566, 0.5423], ["O", 0.7396, 0.169, 0.7157], ["O", 0.5246, 0.4619, 0.9028], ["O", 0.975, 0.2416, 0.5375], ["O", 0.0584, 0.9604, 0.9052], ["O", 0.4094, 0.6873, 0.8452], ["O", 0.0724, 0.6885, 0.6377], ["O", 0.189, 0.5976, 0.7042], ["O", 0.0056, 0.6405, 0.5651], ["O", 0.1078, 0.8459, 0.5592], ["Ga", 0.5368, 0.811, 0.6902], ["Ga", 0.0807, 0.5323, 0.5281], ["O", 0.5544, 0.7034, 0.7711], ["O", 0.5682, 0.9766, 0.7061], ["Ga", 0.7824, 0.8632, 0.8314], ["O", 0.4648, 0.2485, 0.9536], ["O", 0.28, 0.5171, 0.8615], ["O", 0.7807, 0.4288, 0.6916], ["O", 0.6183, 0.3598, 0.7613], ["O", 0.6716, 0.5552, 0.5418], ["O", 0.2091, 0.1214, 0.5528], ["Al", 0.2052, 0.3756, 0.8567], ["O", 0.603, 0.1477, 0.6282], ["O", 0.3877, 0.8832, 0.4418], ["O", 0.9482, 0.1368, 0.8712], ["O", 0.6209, 0.6221, 0.9836], ["O", 0.3123, 0.466, 0.9605], ["Al", 0.9393, 0.0587, 0.6388], ["O", 0.2382, 0.7222, 0.7864], ["O", 0.6678, 0.1451, 0.7995], ["O", 0.283, 0.981, 0.9553], ["O", 0.3636, 0.3803, 0.4399], ["O", 0.8981, 0.2145, 0.6204], ["O", 0.74, 0.1083, 0.5488], ["O", 0.2274, 0.5981, 0.5509], ["O", 0.0446, 0.3661, 0.8615], ["O", 0.1007, 0.0021, 0.6443], ["O", 0.3878, 0.5052, 0.7531], ["Ga", 0.329, 0.0703, 0.7895], ["Al", 0.8763, 0.4834, 0.74], ["Ga", 0.9016, 0.2025, 0.7341], ["Ga", 0.8998, 0.6097, 0.8366], ["Ga", 0.1683, 0.4237, 0.6743], ["O", 0.5075, 0.1818, 0.856], ["O", 0.08, 0.8331, 0.719], ["O", 0.1247, 0.1295, 0.9866], ["O", 0.8868, 0.4404, 0.5757], ["Ga", 0.9564, 0.5649, 0.6162], ["O", 0.4979, 0.5402, 0.4781], ["Ga", 0.1511, 0.9908, 0.5873], ["O", 0.8027, 0.9792, 0.6427], ["O", 0.9838, 0.754, 0.9496], ["Ga", 0.3836, 0.6409, 0.52]]}, "structure_after_r2scan": {"lattice_angstrom": [[10.88, 0.0, 0.0], [0.0, 10.88, 0.0], [0.0, 0.0, 31.564]], "sites_fractional": [["Si", 0.9646, 0.9802, 0.4355], ["Si", 0.2657, 0.2729, 0.4271], ["Si", 0.9842, 0.4774, 0.4296], ["Si", 0.2903, 0.7724, 0.4356], ["Si", 0.4909, 0.9834, 0.4283], ["Si", 0.7774, 0.2711, 0.4293], ["Si", 0.4665, 0.4836, 0.4306], ["Si", 0.7585, 0.771, 0.4318], ["Si", 0.1238, 0.3768, 0.3852], ["Si", 0.3765, 0.126, 0.3884], ["Si", 0.1258, 0.8749, 0.397], ["Si", 0.3747, 0.6307, 0.387], ["Si", 0.6226, 0.3778, 0.3917], ["Si", 0.8756, 0.1233, 0.3872], ["Si", 0.6257, 0.8739, 0.3853], ["Si", 0.8731, 0.6269, 0.3912], ["Si", 0.0006, 0.2477, 0.3438], ["Si", 0.2463, 0.9985, 0.3475], ["Si", 0.0031, 0.7515, 0.3482], ["Si", 0.2501, 0.5036, 0.3441], ["Si", 0.5021, 0.2508, 0.3457], ["Si", 0.7496, 0.0011, 0.3438], ["Si", 0.502, 0.749, 0.3434], ["Si", 0.7491, 0.5017, 0.3466], ["Si", 0.125, 0.125, 0.3016], ["Si", 0.375, 0.375, 0.3016], ["Si", 0.125, 0.625, 0.3016], ["Si", 0.375, 0.875, 0.3016], ["Si", 0.625, 0.125, 0.3016], ["Si", 0.875, 0.375, 0.3016], ["Si", 0.625, 0.625, 0.3016], ["Si", 0.875, 0.875, 0.3016], ["Si", 0.0, 0.0, 0.2585], ["Si", 0.25, 0.25, 0.2585], ["Si", 0.0, 0.5, 0.2585], ["Si", 0.25, 0.75, 0.2585], ["Si", 0.5, 0.0, 0.2585], ["Si", 0.75, 0.25, 0.2585], ["Si", 0.5, 0.5, 0.2585], ["Si", 0.75, 0.75, 0.2585], ["Si", 0.125, 0.375, 0.2154], ["Si", 0.375, 0.125, 0.2154], ["Si", 0.125, 0.875, 0.2154], ["Si", 0.375, 0.625, 0.2154], ["Si", 0.625, 0.375, 0.2154], ["Si", 0.875, 0.125, 0.2154], ["Si", 0.625, 0.875, 0.2154], ["Si", 0.875, 0.625, 0.2154], ["Si", 0.0, 0.25, 0.1723], ["Si", 0.25, 0.0, 0.1723], ["Si", 0.0, 0.75, 0.1723], ["Si", 0.25, 0.5, 0.1723], ["Si", 0.5, 0.25, 0.1723], ["Si", 0.75, 0.0, 0.1723], ["Si", 0.5, 0.75, 0.1723], ["Si", 0.75, 0.5, 0.1723], ["Si", 0.125, 0.125, 0.1293], ["Si", 0.375, 0.375, 0.1293], ["Si", 0.125, 0.625, 0.1293], ["Si", 0.375, 0.875, 0.1293], ["Si", 0.625, 0.125, 0.1293], ["Si", 0.875, 0.375, 0.1293], ["Si", 0.625, 0.625, 0.1293], ["Si", 0.875, 0.875, 0.1293], ["Si", 0.0003, 0.9982, 0.0848], ["Si", 0.2509, 0.2502, 0.0866], ["Si", 0.9967, 0.4991, 0.0855], ["Si", 0.2481, 0.7557, 0.0858], ["Si", 0.501, 0.9947, 0.0856], ["Si", 0.7476, 0.254, 0.0855], ["Si", 0.5, 0.4971, 0.0867], ["Si", 0.7524, 0.7478, 0.0841], ["Si", 0.1261, 0.3756, 0.0439], ["Si", 0.3703, 0.1183, 0.044], ["Si", 0.1219, 0.8726, 0.0383], ["Si", 0.3779, 0.6282, 0.0467], ["Si", 0.6166, 0.3723, 0.0402], ["Si", 0.8755, 0.1299, 0.0438], ["Si", 0.6257, 0.8719, 0.0405], ["Si", 0.8709, 0.616, 0.0389], ["Si", 0.017, 0.2376, 0.0009], ["Si", 0.2229, 0.0302, 0.9981], ["Si", 0.0255, 0.7127, 0.998], ["Si", 0.2417, 0.5181, 0.0051], ["Si", 0.5159, 0.2122, 0.0008], ["Si", 0.7358, 0.0219, 0.0019], ["Si", 0.5117, 0.7274, 0.9995], ["Si", 0.7158, 0.5159, 0.9956], ["Ga", 0.5666, 0.0158, 0.8571], ["O", 0.764, 0.5568, 0.8673], ["O", 0.9694, 0.0908, 0.7047], ["Ga", 0.4867, 0.7994, 0.8176], ["Ga", 0.2988, 0.4319, 0.5813], ["O", 0.7918, 0.5922, 0.6266], ["Al", 0.0502, 0.6949, 0.6947], ["Al", 0.7657, 0.5994, 0.6814], ["O", 0.512, 0.4437, 0.8259], ["Al", 0.7439, 0.4864, 0.5855], ["O", 0.1822, 0.3475, 0.8036], ["Ga", 0.5201, 0.2975, 0.626], ["O", 0.2898, 0.4895, 0.6381], ["O", 0.389, 0.2164, 0.7789], ["Al", 0.7133, 0.7321, 0.7625], ["Ga", 0.5578, 0.5188, 0.7749], ["O", 0.8633, 0.8726, 0.446], ["O", 0.7222, 0.5641, 0.7622], ["Ga", 0.4458, 0.8705, 0.586], ["O", 0.2162, 0.9998, 0.7549], ["O", 0.2031, 0.2159, 0.4695], ["O", 0.7431, 0.0321, 0.8647], ["O", 0.4358, 0.4989, 0.5574], ["Al", 0.6956, 0.4476, 0.8988], ["O", 0.9026, 0.2098, 0.7979], ["Ga", 0.6571, 0.0445, 0.7532], ["O", 0.3734, 0.2755, 0.5984], ["O", 0.297, 0.2949, 0.8963], ["Ga", 0.7446, 0.1892, 0.5988], ["Ga", 0.532, 0.2685, 0.8099], ["Ga", 0.2972, 0.3487, 0.759], ["O", 0.6268, 0.1187, 0.9886], ["O", 0.8823, 0.3728, 0.4432], ["O", 0.8721, 0.8312, 0.8801], ["Al", 0.4003, 0.3748, 0.9329], ["Ga", 0.0082, 0.3515, 0.8018], ["O", 0.7244, 0.9028, 0.7725], ["O", 0.1456, 0.3744, 0.5564], ["Ga", 0.0392, 0.786, 0.9009], ["O", 0.9681, 0.0082, 0.5871], ["O", 0.6647, 0.3497, 0.5969], ["O", 0.4409, 0.9797, 0.8955], ["Ga", 0.929, 0.2911, 0.9028], ["Ga", 0.6377, 0.9971, 0.6541], ["Ga", 0.0818, 0.0357, 0.8602], ["Al", 0.3017, 0.6414, 0.7458], ["O", 0.7694, 0.3032, 0.877], ["O", 0.6805, 0.7248, 0.7024], ["O", 0.5247, 0.271, 0.5218], ["O", 0.5445, 0.8591, 0.6358], ["O", 0.3225, 0.9804, 0.6049], ["O", 0.7893, 0.7958, 0.5528], ["O", 0.448, 0.9619, 0.804], ["Ga", 0.9325, 0.8639, 0.561], ["O", 0.2383, 0.0937, 0.8495], ["O", 0.6882, 0.724, 0.4736], ["O", 0.1388, 0.6165, 0.9887], ["O", 0.0559, 0.6644, 0.8572], ["Ga", 0.3443, 0.8663, 0.9248], ["Ga", 0.3631, 0.1331, 0.8981], ["O", 0.7473, 0.4508, 0.9507], ["Al", 0.1568, 0.71, 0.5853], ["Ga", 0.1152, 0.005, 0.7071], ["Al", 0.7961, 0.1722, 0.8405], ["O", 0.0462, 0.4182, 0.6354], ["O", 0.2188, 0.3095, 0.7106], ["O", 0.2239, 0.7867, 0.8927], ["Ga", 0.8731, 0.9809, 0.9091], ["O", 0.0528, 0.5182, 0.4734], ["Al", 0.9906, 0.3182, 0.5892], ["O", 0.5159, 0.3626, 0.677], ["O", 0.8345, 0.7327, 0.8018], ["O", 0.3883, 0.7178, 0.7026], ["O", 0.9609, 0.3559, 0.7381], ["Ga", 0.1312, 0.2216, 0.5187], ["Ga", 0.595, 0.1212, 0.5138], ["Ga", 0.3081, 0.6489, 0.656], ["O", 0.9422, 0.5059, 0.7955], ["O", 0.4943, 0.027, 0.5528], ["O", 0.4368, 0.7702, 0.9578], ["O", 0.9642, 0.2962, 0.9572], ["O", 0.9136, 0.6184, 0.7079], ["O", 0.9812, 0.0431, 0.4834], ["Ga", 0.3689, 0.1201, 0.5734], ["O", 0.7995, 0.9793, 0.9586], ["Ga", 0.6476, 0.3247, 0.7087], ["Al", 0.2262, 0.6727, 0.8517], ["O", 0.5725, 0.032, 0.467], ["O", 0.3036, 0.7463, 0.6105], ["Ga", 0.8659, 0.1402, 0.5093], ["O", 0.6146, 0.8472, 0.8501], ["Al", 0.6689, 0.7167, 0.5277], ["O", 0.2805, 0.7026, 0.4813], ["O", 0.7463, 0.2097, 0.4758], ["O", 0.0355, 0.9352, 0.8164], ["Ga", 0.1275, 0.8585, 0.7786], ["Ga", 0.554, 0.4314, 0.5224], ["Al", 0.4377, 0.5336, 0.8636], ["O", 0.5061, 0.7533, 0.5448], ["O", 0.73, 0.1731, 0.7187], ["O", 0.5188, 0.4613, 0.9059], ["O", 0.9747, 0.2369, 0.5385], ["O", 0.0494, 0.9583, 0.9103], ["O", 0.4034, 0.6859, 0.8486], ["O", 0.068, 0.6877, 0.6388], ["O", 0.1842, 0.5983, 0.7056], ["O", 0.0148, 0.6349, 0.5642], ["O", 0.1087, 0.8467, 0.5615], ["Ga", 0.5331, 0.8071, 0.6933], ["Ga", 0.0914, 0.5284, 0.5269], ["O", 0.5443, 0.7039, 0.7732], ["O", 0.5645, 0.9727, 0.7084], ["Ga", 0.7787, 0.8657, 0.8335], ["O", 0.455, 0.2376, 0.9532], ["O", 0.2721, 0.5153, 0.8639], ["O", 0.7653, 0.4425, 0.6967], ["O", 0.5924, 0.3548, 0.7615], ["O", 0.6735, 0.5519, 0.5418], ["O", 0.2043, 0.1206, 0.5566], ["Al", 0.1983, 0.3718, 0.8605], ["O", 0.6024, 0.1442, 0.6284], ["O", 0.3871, 0.8846, 0.4446], ["O", 0.9403, 0.135, 0.8754], ["O", 0.6152, 0.6252, 0.9852], ["O", 0.3125, 0.4641, 0.9643], ["Al", 0.9389, 0.0602, 0.6433], ["O", 0.2299, 0.7216, 0.7894], ["O", 0.6594, 0.1455, 0.8021], ["O", 0.281, 0.007, 0.9504], ["O", 0.3629, 0.3796, 0.4426], ["O", 0.9007, 0.2139, 0.6222], ["O", 0.7417, 0.1064, 0.5482], ["O", 0.2343, 0.5949, 0.5521], ["O", 0.0371, 0.3643, 0.8651], ["O", 0.1039, 0.0146, 0.6493], ["O", 0.3762, 0.5042, 0.7573], ["Ga", 0.3189, 0.0701, 0.7973], ["Al", 0.8649, 0.4903, 0.745], ["Ga", 0.8916, 0.2029, 0.7376], ["Ga", 0.8955, 0.6134, 0.839], ["Ga", 0.1694, 0.4229, 0.6752], ["O", 0.4975, 0.1779, 0.8596], ["O", 0.0767, 0.8339, 0.7215], ["O", 0.1199, 0.1348, 0.9876], ["O", 0.8919, 0.4374, 0.5754], ["Ga", 0.962, 0.5615, 0.6142], ["O", 0.4973, 0.5381, 0.4793], ["Ga", 0.1505, 0.9897, 0.5918], ["O", 0.7981, 0.9869, 0.6471], ["O", 0.9751, 0.7446, 0.9517], ["Ga", 0.389, 0.6391, 0.5202]]}, "definitions": "The barrier for holes is the channel's valence edge less the insulator's, and that for electrons is the insulator's conduction edge less the channel's. By our own rule, the glass's valence edge passes over one filled level for every 20 anions, which in oxides usually puts it 0.2 to 0.7 eV under the highest, and with nitrogen can put it further. Its conduction edge passes over up to as many empty levels that are spread over fewer than ten atoms.", "notes_on_the_results": {"why_null": "Most of this design's stacks have no gap, so charge can cross their interfaces and pin the line-up. The mean barriers are left null, as are those of each stack with no gap."}, "run_times": ["r²SCAN and HSE06 on the channel's crystal in our DFT code (8 atoms): 26 s on 16 vCPUs (Intel Xeon).", "melt, quench and vibrations of the glass with PET-MAD, 6 runs (125 atoms): 1,262 to 3,240 s each on 4 vCPUs (AMD EPYC, Intel Xeon).", "r²SCAN relaxation of the glass in our DFT code, 6 runs (125 atoms): 113 to 561 s each on 16 vCPUs (AMD EPYC, Intel Xeon).", "levels of the glass in our DFT code, once with HSE06 and twice with dielectric-dependent PBE0, 6 runs (125 atoms): 274 to 1,217 s each on 16 vCPUs (AMD EPYC, Intel Xeon).", "melt and quench of the insulator on the channel with PET-MAD, 10 runs (239 atoms): 563 to 1,585 s each on 16 vCPUs (AMD EPYC, Intel Xeon).", "r²SCAN relaxation of the stack in our DFT code, 10 runs (239 atoms): 117 to 269 s each on 16 vCPUs (AMD EPYC, Intel Xeon)."]}